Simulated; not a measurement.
{"formula": "LaIrGe3", "space_group": "I4mm", "property": "pair of antisites", "of": {"defect": "Ge and Ir on each other's sites", "charge": 0}, "method": {"name": "r²SCAN supercell, relaxed in a fixed cell", "program": "dft", "known_error": "It wasn't checked against measurement; in our tests larger cells changed it by up to 0.52 eV, and may change it by more where the two atoms aren't neighbours or leave their sites."}, "notes": ["Two nearby atoms of unlike elements, from among Ge, Ir and La, were exchanged in a supercell of 50 atoms that repeats every 10.0 Å, and all atoms were relaxed in the fixed cell.", "An element's sites are numbered in the order in which the structure lists them.", "The values leave out spin–orbit coupling."], "values": {"energy_to_exchange_two_nearby_atoms_eV": 1.54}, "structure": {"cell": {"a": 4.452, "c": 10.092}, "sites": [["La", "2a", 0, 0, 0], ["Ir", "2a", 0, 0, 0.3397], ["Ge", "2a", 0, 0, 0.5781], ["Ge", "4b", 0, 0.5, 0.2365]], "relaxed_in": "r²SCAN", "starting_structure": "a calculated one from the Materials Project"}, "ground_state": {"method": "r²SCAN", "program": "dft", "energy_above_hull_meV_per_atom": 0, "magnetic_order": "none"}, "notes_on_the_results": {"notes": ["The cheapest pair that stays exchanged is Ge1–Ir (2.41 Å), whose exchange takes 1.54 eV.", "The mean distance to the atoms that were nearest to each site goes from 2.41 to 2.43 Å with Ir on Ge1's site (1 Ge) and from 2.45 to 2.61 Å with Ge on Ir's site (1 Ir and 4 Ge, which end at 2.43 to 2.67 Å).", "A learned potential (PET-OMat) gave DFT its first guesses, and found no other low minimum by pushing the atoms around this pair, leaving aside any in which it goes back. Also relaxed: Ge2–Ir (2.46 Å), 1.18 eV higher; Ge1–La (4.26 Å), 4.55 eV higher. Part of that comparison is only on the relaxation's coarser k-points. Ir–La (3.54 Å) and Ge1–La (3.24 Å) don't count, since on relaxing one of the two atoms goes back to its own site. Further pairs were relaxed only with that potential, which puts Ge2–La (3.47 Å), Ge2–La (3.26 Å) and Ir–La (3.43 Å) higher, though it can misrank them."]}, "run_times": {"this_property": ["The learned potential PET-OMat, relaxations of a supercell with an antisite pair, 2 runs (50 atoms): 39 s (1 defect position) and 42 s (7 defect positions) on 16 vCPUs (AMD EPYC).", "r²SCAN relaxation in a fixed cell, 8 runs (50 atoms, 18 k-points): from 54 s (5 steps) to 11 min (23 steps) on 16 vCPUs (Intel Xeon), summing to 25 min.", "r²SCAN single point, 15 runs: from 19 s (5 atoms, 1,500 k-points) to 9.9 min (50 atoms, 150 k-points) on 16 vCPUs (Intel Xeon), summing to 40 min.", "r²SCAN single point (5 atoms, 180 k-points): 29 s on 4 vCPUs (Intel Xeon).", "Together these used 18 vCPU-hours.", "Its runs, timed or not, include those on the perfect crystal."]}}